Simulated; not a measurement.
{"formula": "YCoNiP2", "space_group": "I-4m2", "property": "relaxed structure and formation energy", "method": {"name": "r²SCAN", "program": "dft", "known_error": "On magnetic metals in our tests, it missed measured formation enthalpies by 0.08 eV per atom and volumes by 2% on average. Its competing phases and elements may have used any of our builds. Put on one zero, their energies agreed within 0.13 meV per atom in nine of ten, but about one magnetic run in fifty ended in another state."}, "notes": ["A learned potential took the relaxation's first steps, and DFT finished it. No distortion of lower symmetry was looked for, except any that an order of spins or orbitals brings, so the crystal may be unstable against one.", "The hull is built from a list of measured and predicted phases of these elements, in the same method. Most of those were relaxed by a learned potential and then loosely by DFT, which in a few left the potential's cell as it was.", "In our tests the cohesive energies of 22 transition metals missed by 0.4 eV per atom on average, and a compound carries its elements' errors in proportion.", "The states at the Fermi level are averaged over about 0.1 eV.", "Our list of phases has no other structure of this formula, so none was compared.", "r²SCAN puts the magnetic metals Cr, Fe and Co too low in energy beside many of their compounds, so one that has been made can seem unstable, most of all where that element is among its competing phases. In our tests, the formation energies of CoSb, Co₂P, Zr₂Co, HfCo₂, FeGe, FeSi and Cr₃Si lay about 0.1 to 0.2 eV per atom above measured ones, but those of Pt's alloys with Cr or Fe (CrPt₃, FePt, FePt₃ and Fe₃Pt) lay about as far below.", "r²SCAN can give a metal moments that are too large, or that the real one lacks, and can choose the wrong order."], "structure": {"cell": {"a": 3.824, "c": 9.478}, "sites": [["Y", "2a", 0, 0, 0], ["Co", "2c", 0, 0.5, 0.25], ["Ni", "2d", 0, 0.5, 0.75], ["P", "4e", 0, 0, 0.3766]], "relaxed_in": "r²SCAN", "before_relaxation": {"source": "a calculated one from the Open Quantum Materials Database", "space_group": "I-4m2", "cell": {"a": 3.853, "c": 9.374}, "sites": [["Y", "2a", 0, 0, 0], ["Co", "2c", 0, 0.5, 0.25], ["Ni", "2d", 0, 0.5, 0.75], ["P", "4e", 0, 0, 0.3755]]}}, "values": {"formation_energy_eV_per_atom": -1.035, "energy_above_hull_meV_per_atom": 27, "cohesive_energy_eV_per_atom": 5.09, "band_gap_eV": 0.0, "states_at_fermi_level_per_eV_per_atom": 0.36, "unenhanced_sommerfeld_coefficient_mJ_per_K2_per_mol_of_atoms": 0.86, "density_g_per_cm3": 6.43, "volume_Å3_per_atom": 13.86, "magnetic_order": "antiferromagnetic", "kind_of_order_is_decided_in_this_method": true, "net_moment_μB_per_formula_unit": 0.0, "dimensions_of_bonding": 3, "is_polar": false, "nearest_neighbours_Å": {"Co–P": 2.26, "Ni–P": 2.26, "Y–P": 2.95}, "neighbours": {"Y": "8 P at 2.95 Å, 4 Co at 3.04 Å and 4 Ni at 3.04 Å [2 more P at 3.57 Å]", "Co": "4 P at 2.26 Å, 4 Ni at 2.70 Å and 4 Y at 3.04 Å [CoP₄ tetrahedron, angles 106 to 116°]", "Ni": "4 P at 2.26 Å, 4 Co at 2.70 Å and 4 Y at 3.04 Å [NiP₄ tetrahedron, angles 106 to 116°]", "P": "2 Co at 2.26 Å, 2 Ni at 2.26 Å, 1 P at 2.34 Å and 4 Y at 2.95 Å"}, "shortest_distances_of_other_pairs_Å": {"Y–Y": 3.82, "Co–Co": 3.82, "Ni–Ni": 3.82}, "lowest_mixture_of_other_formulas": [{"formula": "Y6Ni20P13", "space_group": "P-6", "share_of_atoms": 0.39, "formation_energy_eV_per_atom": -0.968, "structure_is_from": "the Materials Project"}, {"formula": "YCo2P2", "space_group": "I4/mmm", "share_of_atoms": 0.35, "formation_energy_eV_per_atom": -1.033, "structure_is_by_analogy": true}, {"formula": "YP", "space_group": "Fm-3m", "share_of_atoms": 0.14, "formation_energy_eV_per_atom": -1.872, "structure_is_from": "the Materials Project"}, {"formula": "CoP", "space_group": "Pnma", "share_of_atoms": 0.12, "formation_energy_eV_per_atom": -0.505, "structure_is_from": "the Materials Project"}], "energy_above_that_mixture_meV_per_atom": 27}, "notes_on_the_results": {"notes": ["Through its 8 P, Y shares faces with 4 Y, edges with 4 Y, 4 Co and 4 Ni, and corners with 8 Co and 8 Ni. Through its 4 P, Co shares edges with 4 Y and 4 Ni, and corners with 8 Y and 4 Co (Co–P–Co 116°). Through its 4 P, Ni shares edges with 4 Y and 4 Co, and corners with 8 Y and 4 Ni (Ni–P–Ni 116°).", "The formation energy is relative to hcp Y (ferromagnetic in r²SCAN, unlike the real metal; the moments lower that metal by about 40 meV per Y atom), ferromagnetic fcc Co (lower in r²SCAN than its usual form), ferromagnetic fcc Ni and black P (measured enthalpies usually start from red P or else from white P, which lies higher)."]}, "run_times": {"relaxation_and_ground_state": ["The learned potential PET-OMat, first guess at the structure, which DFT may not use (5 atoms): 8 s on 4 vCPUs (AMD EPYC).", "r²SCAN single point, 7 runs: from 8 s (5 atoms, 147 k-points, spin-polarised) to 50 s (10 atoms, 648 k-points, spin-polarised) on 4 vCPUs (AMD EPYC), summing to 2.8 min.", "r²SCAN single point (10 atoms, 300 k-points, spin-polarised, light settings): 13 s on 16 vCPUs (AMD EPYC).", "r²SCAN relaxation (5 atoms, 576 k-points, spin-polarised, 5 steps): 22 s on 4 vCPUs (AMD EPYC).", "r²SCAN relaxation (10 atoms, 294 k-points, spin-polarised, 6 steps): 16 s on 16 vCPUs (AMD EPYC).", "r²SCAN single point with band energies (10 atoms, 648 k-points, bands at 160 k-points, spin-polarised): 25 s on 16 vCPUs (AMD EPYC).", "Together these used 28 vCPU-minutes."]}}